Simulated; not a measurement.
{"formula": "Bi2(SO4)3", "space_group": "C2/c", "property": "elastic stiffness", "method": {"name": "r²SCAN, from the stresses under strains of about 1% with the atoms relaxed, at 0 K", "program": "dft", "known_error": "In our tests of r²SCAN on semiconductors and insulators without moments, the bulk modulus was typically 6% from the measured one (167 crystals), and the shear modulus 4%, mostly too high (57)."}, "notes": ["The constants are the independent ones, in Voigt's notation, with x along a and y in the plane of a and b.", "The first three moduli are a polycrystal's, as Hill's means of Reuss's and Voigt's bounds, and they give the sound speeds and the Debye temperature. The hydrostatic bulk modulus is a single crystal's, in the limit of zero pressure. The minimum conductivity is Cahill's estimate of what vibrations alone would carry in the same solid fully disordered, at high temperature, and isn't the crystal's.", "An elastically stable crystal can still have unstable vibrations.", "The values leave out spin–orbit coupling.", "The remaining notes are on the crystal's structure and ground state.", "With spin–orbit coupling a gap in r²SCAN is usually too narrow, so it needn't be nearer the real one than the gap without."], "caution": "The crystal's structure or ground state is in some doubt; see the notes after the results.", "values": {"bulk_modulus_GPa": 40.3, "shear_modulus_GPa": 28.4, "young_modulus_GPa": 69.0, "poisson_ratio": 0.21, "elastically_stable": true, "elastic_constants_GPa": {"C11": 97.8, "C12": 20.4, "C13": 14.8, "C22": 126, "C23": 19.4, "C33": 54.1, "C44": 25.7, "C55": 32.5, "C66": 18.2, "C15": -0.8, "C25": 4.9, "C35": 3.0, "C46": -2.2}, "density_g_per_cm3": 4.83, "hydrostatic_bulk_modulus_GPa": 37.6, "bulk_modulus_bounds_GPa": [37.6, 43.0], "shear_modulus_bounds_GPa": [26.7, 30.2], "universal_anisotropy_index": 0.8, "bulk_over_shear_modulus": 1.42, "young_moduli_along_x_y_z_GPa": [91.7, 116, 49.5], "linear_compressibilities_along_x_y_z_per_TPa": [6.98, 4.56, 15.0], "longitudinal_sound_speed_km_per_s": 4.02, "transverse_sound_speed_km_per_s": 2.43, "mean_sound_speed_km_per_s": 2.68, "debye_temperature_K": 329, "minimum_lattice_thermal_conductivity_W_per_m_K": 0.84}, "measured": ["Measured on Bi2(SO4)3 (phase not stated): density 5.08 g/cm³."], "structure": {"cell": {"a": 17.426, "b": 6.807, "c": 8.354, "beta": 101.53}, "sites": [["Bi", "8f", 0.1498, 0.1051, 0.0527], ["S", "4e", 0, 0.9295, 0.25], ["S", "8f", 0.189, 0.4088, 0.6937], ["O", "8f", 0.0214, 0.1906, 0.8993], ["O", "8f", 0.0693, 0.0559, 0.2439], ["O", "8f", 0.1425, 0.409, 0.166], ["O", "8f", 0.1517, 0.2544, 0.5847], ["O", "8f", 0.1982, 0.3522, 0.8698], ["O", "8f", 0.2285, 0.056, 0.3261]], "relaxed_in": "r²SCAN", "starting_structure": "a calculated one from the Materials Project"}, "ground_state": {"method": "r²SCAN", "program": "dft", "energy_above_hull_meV_per_atom": 0, "magnetic_order": "none"}, "notes_on_the_results": {"notes": ["The remaining notes are on the crystal's structure and ground state.", "Learned potentials relaxed some other structures of this formula and put them higher, and DFT didn't calculate them, so one may still be lower.", "Without spin–orbit coupling, a wide gap in r²SCAN of an oxide of Bi is typically within about 10% of the measured edge of absorption."]}, "run_times": {"this_property": ["r²SCAN relaxation in a fixed cell for the elastic constants, 9 runs (34 atoms, 48 k-points): from 30 s (5 steps) to 3.3 min (8 steps) on 16 vCPUs, summing to 14 min."]}}